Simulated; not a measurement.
{"formula": "C17H12BrF5N2", "space_group": "P1", "property": "effective masses", "method": {"name": "r²SCAN+rVV10 without spin–orbit coupling or phonons, as the bare bands' conductivity masses, averaged over each edge's carriers at 300 K", "program": "The DFT code and BoltzTraP2 26.3.1"}, "notes": ["A carrier's mass is the harmonic mean over directions.", "The distance to the next band is the least at one k-point, among the states within 0.1 eV of the edge.", "A density-of-states mass gives the effective density of states at 300 K, and can lie under the conductivity mass where a band isn't parabolic.", "Coordinates of k are in the reciprocal axes of the conventional cell.", "The remaining notes are on the crystal's structure and ground state.", "In a crystal of molecules, the gap in r²SCAN+rVV10 was typically 35 to 45% narrower than by G₀W₀ in our tests."], "caution": "Some of these results are doubtful; see the notes after them.", "values": {"electron_mass_mₑ": 7.2, "electron_masses_by_direction_mₑ": {"at 11° from [01−1]": 3.9, "at 24° from [1−10]": 9.0, "at 18° from [111]": 19}, "electron_density_of_states_mass_mₑ": 7.2, "effective_density_of_conduction_states_at_300_K_per_cm3": 4.9e+20, "conduction_bottom_at": "near k = (0.01, 0.2, 0.14)", "distance_to_the_next_conduction_band_eV": 0.02, "hole_mass_mₑ": 15, "hole_masses_by_direction_mₑ": {"at 19° from [111]": 8.4, "at 16° from [11−1]": 19, "at 20° from [1−1−1]": 46}, "hole_density_of_states_mass_mₑ": 11, "effective_density_of_valence_states_at_300_K_per_cm3": 9.1e+20, "valence_top_at": "zone-boundary point k = (0.5, 0.5, 0)", "distance_to_the_next_valence_band_eV": 0.01}, "structure": {"cell": {"a": 6.122, "b": 7.125, "c": 8.801, "alpha": 87.07, "beta": 88.05, "gamma": 86.7}, "sites": [["C", "1a", 0, 0, 0], ["C", "1a", 0.0129, 0.4997, 0.8679], ["C", "1a", 0.0558, 0.9691, 0.8493], ["C", "1a", 0.4436, 0.8044, 0.4485], ["C", "1a", 0.4574, 0.9714, 0.3684], ["C", "1a", 0.5894, 0.5803, 0.7723], ["C", "1a", 0.6349, 0.5914, 0.925], ["C", "1a", 0.6463, 0.1205, 0.9306], ["C", "1a", 0.7008, 0.5197, 0.501], ["C", "1a", 0.6979, 0.0913, 0.7789], ["C", "1a", 0.7545, 0.533, 0.6658], ["C", "1a", 0.7474, 0.1277, 0.2058], ["C", "1a", 0.7728, 0.8077, 0.3388], ["C", "1a", 0.7965, 0.0788, 0.0441], ["C", "1a", 0.8473, 0.55, 0.9727], ["C", "1a", 0.9043, 0.0161, 0.7385], ["C", "1a", 0.9677, 0.493, 0.7143], ["H", "1a", 0.0952, 0.4522, 0.6312], ["H", "1a", 0.1762, 0.4638, 0.908], ["H", "1a", 0.3101, 0.7465, 0.5142], ["H", "1a", 0.3434, 0.0922, 0.3529], ["H", "1a", 0.4227, 0.606, 0.736], ["H", "1a", 0.5042, 0.6256, 1.0073], ["H", "1a", 0.5602, 0.4348, 0.4877], ["H", "1a", 0.6204, 0.2416, 0.2101], ["H", "1a", 0.8417, 0.4615, 0.4361], ["H", "1a", 0.8869, 0.5518, 0.0918], ["H", "1a", 0.8951, 0.1738, 0.2558], ["H", "1a", 0.9385, 0.7633, 0.3046], ["N", "1a", 0.641, 0.7053, 0.4288], ["N", "1a", 0.6635, 0.9704, 0.3009], ["Br", "1a", 0.2193, 0.4359, 0.2858], ["F", "1a", 0.1476, 0.9502, 0.1052], ["F", "1a", 0.2526, 0.894, 0.8104], ["F", "1a", 0.4477, 0.1951, 0.9662], ["F", "1a", 0.5538, 0.1387, 0.6717], ["F", "1a", 0.9577, 0.9907, 0.5925]], "relaxed_in": "r²SCAN+rVV10", "starting_structure": "a measured one from the Crystallography Open Database"}, "ground_state": {"method": "r²SCAN+rVV10", "program": "dft", "energy_above_hull_meV_per_atom": 337, "magnetic_order": "none"}, "notes_on_the_results": {"notes": ["HSE06 puts the conduction bottom at Γ, so the electrons' masses may differ from these.", "The remaining notes are on the crystal's structure and ground state.", "Its volume ends 7% smaller than in the measured structure from which it began. The calculation leaves out thermal and zero-point expansion."], "on_the_method": {"known_error": "We have no test on crystals of molecules or on bands as narrow as its electrons' and holes', whose masses depend strongly on the functional, and whose real carriers often hop as small polarons."}}, "run_times": {"this_property": ["r²SCAN+rVV10 single point with band energies, 6 runs (37 atoms, 24 k-points): from 9 s (bands at 1 k-point) to 68 s (bands at 320 k-points) on 16 vCPUs (Intel Xeon), summing to 3.9 min.", "BoltzTraP2, band interpolation and Boltzmann transport (37 atoms, 6 bands, 324 irreducible k-points): 4 s on 4 vCPUs (Intel Xeon).", "Together these used 62 vCPU-minutes."]}}